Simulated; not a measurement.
{"formula": "KMnTiCl6", "space_group": "C2/c", "property": "Bader charges", "method": {"name": "r²SCAN+U+rVV10 (U = 1.7 eV on Mn and 1.4 eV on Ti), with Bader's analysis of the density", "program": "our DFT code", "known_error": "In our tests on over 100 crystals, our DFT code's and VASP's mean charges of an element differed by 0.01 e in the median, and by about 0.3 e at most, in perchlorates, where our DFT code's match a calculation with all the electrons."}, "notes": ["A Bader charge is not an oxidation state: in a salt it's usually smaller, and in an alloy it also counts how the atoms share the space.", "Our own script averages the atoms' charges, and gives any maximum of the density on a bond between two like atoms of a non-metal or metalloid to those atoms.", "The remaining notes are on the crystal's structure and ground state.", "The crystal's structure is within 0.1 Å of space group P-31c.", "In our tests on five chlorides and bromides, the gap in r²SCAN with a U was up to 1.5 eV too narrow.", "r²SCAN+U+rVV10 can choose the wrong magnetic order, or give one to a crystal that really has none.", "With a U, an order of the d orbitals can distort a crystal far more than it really does."], "caution": "The crystal's structure or ground state is in some doubt; see the notes after the results.", "values": {"mean_charges_e": {"K": 0.88, "Mn": 1.46, "Ti": 1.94, "Cl": -0.71}, "mean_basin_volumes_Å3": {"K": 21.6, "Mn": 11.2, "Ti": 9.5, "Cl": 32.4}}, "structure": {"cell": {"a": 6.489, "b": 11.209, "c": 13.303, "beta": 90.24}, "sites": [["K", "4a", 0, 0, 0], ["Mn", "4e", 0, 0.3293, 0.25], ["Ti", "4e", 0, 0.6657, 0.25], ["Cl", "8f", 0.1291, 0.4963, 0.8551], ["Cl", "8f", 0.176, 0.189, 0.8554], ["Cl", "8f", 0.1947, 0.1832, 0.3577]], "relaxed_in": "r²SCAN+U+rVV10 (U = 1.7 eV on Mn and 1.4 eV on Ti)", "starting_structure": "a calculated one from the Alexandria database"}, "ground_state": {"method": "r²SCAN+U+rVV10", "program": "our DFT code", "energy_above_hull_meV_per_atom": 9, "magnetic_order": "ferromagnetic", "kind_of_order_is_decided_in_this_method": false}, "notes_on_the_results": {"notes": ["The basins leave out 2% of the cell, where the density is under 0.001 electrons per bohr³.", "The remaining notes are on the crystal's structure and ground state.", "The crystal's relaxation began in space group P-31c with 18 atoms in the primitive cell, and didn't keep that symmetry.", "The magnetic order is undecided, since the lowest states are too close to rank with confidence."]}, "run_times": {"this_property": ["Our DFT code, r²SCAN+U+rVV10 single point with Bader charges (18 atoms, 96 k-points, spin-polarised): 43 s on 16 vCPUs (AMD EPYC)."]}}